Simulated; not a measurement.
{"formula": "Co2SiO4", "space_group": "Pnma", "property": "relaxed structure and ground state", "method": {"name": "RPBE", "program": "dft", "in_general": "The crystal is relaxed with density functional theory in a plane-wave PAW code, using RPBE, a GGA functional, with spin. DFT starts from a learned potential's guess (PET-MAD or PET-OMat) where that lies near the starting structure, and from the starting structure too where the guess goes far. A few collinear magnetic orders are tried wherever a moment survives, and the relaxation keeps the starting symmetry unless such an order lowers it. All this is at 0 K, for perfectly ordered crystals, without zero-point energy, spin–orbit coupling, a Hubbard U or long-range dispersion forces."}, "caution": "Some of these results are doubtful; see the notes after them.", "structure": {"cell": {"a": 10.473, "b": 6.085, "c": 4.872}, "sites": [["Co", "4a", 0, 0, 0], ["Co", "4c", 0.2227, 0.25, 0.4933], ["Si", "4c", 0.4055, 0.25, 0.926], ["O", "4c", 0.0527, 0.25, 0.714], ["O", "4c", 0.4071, 0.25, 0.2646], ["O", "8d", 0.1631, 0.5329, 0.2801]], "relaxed_in": "RPBE", "starting_structure": "a measured one from the Crystallography Open Database", "before_relaxation": {"space_group": "Pnma", "cell": {"a": 10.3, "b": 6.003, "c": 4.782}, "sites": [["Co", "4a", 0, 0, 0], ["Co", "4c", 0.2235, 0.25, 0.4914], ["Si", "4c", 0.4051, 0.25, 0.9282], ["O", "4c", 0.0513, 0.25, 0.7156], ["O", "4c", 0.408, 0.25, 0.2671], ["O", "8d", 0.1642, 0.5336, 0.2817]]}}, "values": {"volume_Å3_per_atom": 11.09, "density_g_per_cm3": 4.49, "formation_energy_eV_per_atom": -1.394, "band_gap_eV": 0.36, "least_direct_gap_eV": 0.39, "magnetic_order": "antiferromagnetic", "net_spin_moment_μB_per_formula_unit": 0.0, "largest_atomic_spin_moment_μB": 2.5}, "measured": ["Measured at 300 K: a = 10.300 Å, b = 6.003 Å and c = 4.782 Å (Sazonov et al., Acta Crystallographica B, 2008; COD 2104226). The relaxed volume is 5.0% larger. In the measured cell, the relaxed fractional coordinates put every atom within 0.02 Å of its measured place."], "notes_on_the_results": {"notes": ["Relaxed Co₂SiO₄: space group Pnma, 28 atoms in the primitive cell, 11.09 Å³ per atom, 4.49 g/cm³", "Neighbours: Co1 has 6 O (4 at 2.14 and 2 at 2.20 Å) [CoO₆ octahedron, angles 74 to 106°]. Co2 has 6 O at 2.08 to 2.26 Å [CoO₆ octahedron, angles 71 to 110°]. Si has 4 O (1 at 1.65, 2 at 1.66 and 1 at 1.69 Å) [SiO₄ tetrahedron, angles 103 to 116°]. O1 has 1 Si at 1.69 Å and 3 Co (1 at 2.08 and 2 at 2.14 Å). O2 has 1 Si at 1.65 Å and 3 Co (2 at 2.14 and 1 at 2.23 Å). O3 has 1 Si at 1.66 Å and 3 Co (1 at 2.11, 1 at 2.20 and 1 at 2.26 Å). The shortest Co–Si distance is 2.76 Å, Co–Co 3.04 Å and Si–Si 3.70 Å.", "Formation energy: −1.394 eV per atom, from ferromagnetic hcp Co (space group P6_3/mmc), Si (space group Fd-3m) and O₂ molecules.", "Magnetism: antiferromagnetic, with no net moment. Spins are parallel out to 3.04 Å, and opposed in half of the Co1–Co2 pairs at 3.28 Å and in none at 3.68 Å. The moments within atomic spheres, whose radii are about 0.4 of each atom's shortest bond and so grow with it, are Co1 ±2.50; Co2 ±2.49; O1 ±0.05; O2 ±0.12 and ±0.06; O3 ±0.12 and ±0.04 μB.", "This is the lowest state found from 40 collinear starts. On the structure relaxed from parallel spins, rougher runs with fewer k-points give the states these energies in meV per Co, by the share of pairs that are opposed: none of Co1–Co1 at 3.04 Å, half of Co1–Co2 at 3.33 Å and all at 3.66 Å, −45; none of Co1–Co1 at 3.04 Å, none of Co1–Co2 at 3.33 Å and half at 3.66 Å, −45; none of Co1–Co1 at 3.04 Å, all of Co1–Co2 at 3.33 Å and half at 3.66 Å, −41; this order (none of Co1–Co1 at 3.04 Å, half of Co1–Co2 at 3.33 Å and none at 3.66 Å), −41; all of Co1–Co1 at 3.04 Å, half of Co1–Co2 at 3.33 Å and half at 3.66 Å, −33; parallel, 0. With each relaxed and with the full k-points, this state lies 21 meV per Co below parallel spins. The order that is lowest in the list has no final run to set against this one, so the pattern of the opposed spins is in doubt. The list leaves out further states, from −25 up.", "This order strains the crystal by up to 0.5% and shifts atoms by up to 0.03 Å, which is averaged out in the structure above. Before that averaging, half of Co2 has 6 O at 2.05 to 2.26 Å and half has 6 O at 2.08 to 2.27 Å; half of Co1 has 6 O (2 at 2.13, 2 at 2.14 and 2 at 2.18 Å) and half has 6 O (2 at 2.13, 2 at 2.15 and 2 at 2.21 Å).", "Band gap (RPBE): 0.36 eV, indirect. The least direct gap is 0.39 eV. That is in the zone of the magnetic cell, which is twice as large as the crystal's primitive cell and folds its bands."], "on_the_method": {"caveats": ["The order that is lowest in the list has no final run to set against this one, so the pattern of the opposed spins is in doubt."]}}, "run_times": {"this_calculation": ["The learned potential PET-OMat, first guess at the structure, which DFT may not use (28 atoms): 12 s on 4 vCPUs (Intel Xeon).", "RPBE single point, 23 runs (28 atoms): from 16 s (40 k-points, light settings) to 5.2 min (40 k-points, spin-polarised, light settings) on 4 vCPUs, summing to 52 min.", "RPBE single point, 26 runs (spin-polarised): from 15 s (28 atoms, 40 k-points, light settings) to 12 min (56 atoms, 60 k-points) on 16 vCPUs, summing to 42 min.", "RPBE single point, 2 runs (56 atoms, spin-polarised): 6.9 min (60 k-points) and 9.8 min (72 k-points) on 32 vCPUs (AMD EPYC).", "RPBE relaxation, 3 runs (spin-polarised): from 3.0 min (28 atoms, 64 k-points, 9 steps) to 5.2 min (56 atoms, 32 k-points, 8 steps) on 16 vCPUs (AMD EPYC), summing to 12 min.", "RPBE relaxation, 4 runs (56 atoms, spin-polarised): from 18 min (32 k-points, 7 steps) to 69 min (72 k-points, 7 steps) on 32 vCPUs, summing to 2.2 h.", "RPBE single point with band energies, 2 runs (56 atoms, 60 k-points, spin-polarised): 2.8 min (bands at 32 k-points) and 3.5 min (bands at 84 k-points) on 16 vCPUs.", "Together these used 99 vCPU-hours."]}}